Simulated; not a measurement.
{"formula": "FeN", "space_group": "F-43m", "property": "effective masses", "method": {"name": "r²SCAN without spin–orbit coupling or phonons, as the bare bands' conductivity masses, averaged over each edge's carriers at 300 K", "program": "The DFT code and BoltzTraP2 26.3.1", "known_error": "We have no test on magnets, whose masses depend strongly on the functional."}, "notes": ["The distance to the next band is the least at one k-point, among the states within 0.1 eV of the edge.", "The masses are averaged over magnetic domains.", "The moments are held in their order, which a real crystal may have lost at 300 K. Another order, even of nearly the same energy, can halve or double a heavy mass.", "The magnetic cell is 4 times as large as the crystal's primitive cell. That folds the bands, so the next band can be the same one, brought from another wavevector.", "The remaining notes are on the crystal's structure and ground state.", "r²SCAN can choose the wrong magnetic order, or give one to a crystal that really has none."], "caution": "Some of these results are doubtful; see the notes after them.", "structure": {"cell": {"a": 4.44}, "sites": [["Fe", "4a", 0, 0, 0], ["N", "4c", 0.25, 0.25, 0.25]], "relaxed_in": "r²SCAN", "starting_structure": "a measured one from the Crystallography Open Database"}, "values": {"electron_mass_mₑ": 0.97, "electron_density_of_states_mass_mₑ": 0.94, "effective_density_of_conduction_states_at_300_K_per_cm3": 2.3e+19, "distance_to_the_next_conduction_band_of_its_spin_eV": 0.77, "hole_mass_mₑ": 0.68, "hole_density_of_states_mass_mₑ": 1.7, "effective_density_of_valence_states_at_300_K_per_cm3": 5.5e+19, "distance_to_the_next_valence_band_of_its_spin_eV": 0.6}, "ground_state": {"method": "r²SCAN", "program": "dft", "energy_above_hull_meV_per_atom": 0, "magnetic_order": "antiferromagnetic"}, "notes_on_the_results": {"notes": ["The gap of these bands, 0.12 eV, is well under HSE06's, 1.44, but HSE06 can overstate the gaps of such compounds, so either may be the nearer.", "The real crystal may be a metal, without these band edges.", "The remaining notes are on the crystal's structure and ground state.", "Its volume ends 10% larger than in the measured structure from which it began, which is beyond the usual error.", "Calculated moments can open a gap as narrow as this crystal's in one that is really a metal, as r²SCAN's do in TaSe₂, though a real gap may also be wider."]}, "run_times": {"this_property": ["r²SCAN single point with band energies, 3 runs (8 atoms, 432 k-points, spin-polarised): from 21 s (bands at 1 k-point) to 29 s (bands at 66 k-points) on 4 vCPUs (Intel Xeon), summing to 73 s.", "r²SCAN single point with band energies, 4 runs (8 atoms, 432 k-points, spin-polarised): from 16 s (bands at 257 k-points) to 32 s (bands at 320 k-points) on 16 vCPUs, summing to 94 s.", "BoltzTraP2, band interpolation and Boltzmann transport (8 atoms, 6 bands, 541 irreducible k-points): 34 s on 4 vCPUs (Intel Xeon).", "Together these used 32 vCPU-minutes."]}}